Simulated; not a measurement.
{"material": "amorphous Si₆₄C₃₆ at 2.618 g/cm³", "nominal_atomic_percent": {"C": 36.0, "Si": 64.0}, "how_its_cells_were_made": "Learned potentials (NEPs) cooled 6 melts of about 100 atoms (starting temperature 3400 to 3800 K) at 7.7 to 130 K/ps, at the stated density. Of several coolings of each, the amorphous one of lowest energy was annealed by the learned potential PET-MAD. The amorphous ones were 2 from NEP89 and 4 from the NEP fitted to PBEsol. VASP, in r²SCAN+rVV10 without spin, then relaxed each glass's atoms at 0 K. Springs hindered gas molecules from forming while it was hot. The density is an input. So fast a quench leaves far more dangling bonds than a real film has, and the composition may really crystallise or unmix.", "cell": "Number 1 of 6. One cell's values scatter about the glass's.", "atoms_in_the_cell": {"C": 36, "Si": 64}, "structure": {"method": "A learned potential's quench, last relaxed in r²SCAN+rVV10 by our DFT code.", "cubic_cell_side_angstrom": 11.225, "positions_angstrom": {"C": [[7.59, 6.06, 1.5], [9.4, 7.66, 10.82], [9.6, 9.71, 1.88], [2.79, 2.05, 1.8], [6.64, 5.93, 10.11], [1.84, 7.3, 4.0], [5.07, 4.24, 1.54], [6.24, 10.92, 11.19], [3.76, 6.79, 0.0], [3.27, 1.96, 7.76], [1.92, 5.09, 1.61], [7.15, 0.52, 10.29], [0.99, 11.03, 2.26], [10.4, 3.96, 0.68], [2.21, 8.26, 9.01], [4.33, 10.62, 8.89], [4.65, 2.05, 10.57], [0.8, 5.75, 10.08], [4.51, 6.48, 2.98], [0.2, 0.88, 1.34], [4.16, 6.52, 6.5], [5.38, 6.94, 5.75], [3.56, 9.19, 1.97], [7.12, 8.3, 3.73], [10.41, 6.68, 2.55], [6.66, 4.72, 7.2], [9.4, 4.97, 9.17], [1.05, 8.06, 0.85], [4.19, 9.41, 4.62], [4.04, 4.61, 9.05], [9.77, 1.95, 9.34], [10.11, 6.99, 4.07], [1.64, 2.79, 10.38], [7.57, 3.16, 0.04], [1.68, 10.62, 7.26], [2.5, 10.92, 10.9]], "Si": [[6.89, 2.85, 7.58], [8.95, 0.29, 9.99], [7.63, 7.21, 11.17], [7.96, 1.88, 1.55], [2.33, 0.8, 3.18], [0.08, 4.66, 8.53], [0.47, 8.04, 8.24], [6.31, 9.1, 10.75], [3.48, 8.04, 3.49], [6.35, 0.09, 1.89], [4.25, 10.58, 3.11], [4.72, 4.86, 7.38], [6.67, 5.62, 5.49], [4.78, 5.93, 9.95], [2.48, 6.1, 5.43], [6.0, 1.43, 5.9], [10.89, 2.64, 2.04], [6.68, 4.72, 0.53], [3.7, 7.95, 7.73], [6.28, 7.17, 2.43], [9.68, 8.8, 9.23], [8.4, 7.7, 7.38], [0.66, 6.12, 6.89], [9.01, 3.14, 3.32], [9.26, 3.49, 10.44], [9.7, 0.15, 0.95], [5.54, 9.21, 8.58], [8.36, 7.22, 4.83], [2.49, 10.14, 9.08], [5.09, 4.78, 3.57], [1.83, 3.5, 2.61], [10.86, 10.17, 3.25], [1.97, 9.74, 1.14], [9.21, 0.17, 4.35], [3.36, 2.95, 9.42], [1.09, 6.68, 2.3], [4.15, 2.84, 6.34], [9.1, 2.01, 7.49], [10.31, 6.39, 9.94], [9.33, 5.2, 1.99], [8.0, 9.88, 3.01], [10.26, 5.59, 5.44], [1.99, 7.2, 10.56], [6.48, 2.23, 9.95], [10.09, 3.16, 5.42], [7.11, 9.62, 6.88], [1.73, 1.33, 0.32], [9.14, 10.97, 6.63], [7.7, 5.65, 8.49], [4.7, 8.22, 0.86], [1.6, 1.28, 7.24], [0.38, 2.37, 8.98], [0.27, 8.34, 4.55], [0.92, 4.39, 0.08], [3.73, 5.6, 1.46], [4.43, 0.16, 10.54], [10.33, 8.13, 1.17], [0.1, 9.69, 6.67], [4.41, 2.58, 1.1], [3.38, 9.93, 6.32], [2.89, 3.92, 4.65], [4.46, 0.49, 7.39], [1.2, 2.14, 5.05], [5.84, 8.64, 5.14]]}}, "density": {"method": "It's an input.", "g_per_cm3": 2.62}, "pressure": {"method": "The static pressure at that density, in r²SCAN+rVV10 by our DFT code.", "known_error": "It was within 1.5 GPa of VASP's in 19 films. It depends on the quench, and isn't a prediction of a deposited film's stress.", "gpa": -5.7}, "thermal_conductivity": {"method": "Calculated by the harmonic theory of Allen and Feldman, in r²SCAN+rVV10 without spin, by our plane-wave PAW DFT code. That relaxed the cell's atoms again at its volume, to 0.003 eV/Å, and found its force constants by perturbation theory, at 500 eV and the k-point (¼, ¼, ¼). They were interpolated to 4×4×4 wavevectors. The long-ranged forces of the Born charges are left out in this cell, where the filled and empty levels at that k-point, which may be a defect's, lie within 0.5 eV, and the levels there are smeared by 0.05 eV. A mode's diffusivity sums its couplings to the others by the heat flux, and we gave that sum's delta function a Gaussian's standard deviation of 1.4 meV, which is four spacings of the lower half of the modes. The modes have Bose–Einstein statistics, and the structure is frozen at every temperature. Anharmonicity, the long free paths of sound waves, any electrons' heat and a film's interfaces are left out.", "known_error": "It failed its check, and can read far too low. For 17 films of silicon nitride, silicon and carbon at room temperature, it gave a median 0.7 of the measured value, and 0.4 to 1.0 for eight in ten. It told them apart no better than one constant does. Hydrogenated silicon came out at a third of the measured value, and a bulk diamond-like carbon at under a tenth. Three carbon films read 0.8 to 1.5 at room temperature, and 0.4 to 0.9 at 100 K.", "cautions": ["Some of these results are doubtful; see the notes after them."], "at_300_k_w_per_m_k": 0.909, "along_x_y_and_z_at_300_k_w_per_m_k": [0.985, 0.936, 0.806], "by_temperature_w_per_m_k": {"100 K": 0.429, "150 K": 0.635, "200 K": 0.768, "250 K": 0.853, "300 K": 0.909, "400 K": 0.974, "500 K": 1.01, "600 K": 1.03}, "notes_on_the_results": {"cautions": ["In this cell, halving or doubling the Gaussian changes the value at 100 K by 17%."]}}, "run_times": ["r²SCAN+rVV10 relaxation, perturbation theory and Allen–Feldman sums in our DFT code (100 atoms): 515 s on 16 vCPUs (AMD EPYC)."]}